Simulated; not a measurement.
{"material": "amorphous Ge₂₀Se₄₈Te₃₂", "nominal_atomic_percent": {"Ge": 20.0, "Se": 48.0, "Te": 32.0}, "how_its_cells_were_made": "A learned potential (a NEP) cooled 6 melts of about 100 atoms (starting temperature 1200 K) at 0.7 K/ps, under 0.3 GPa, and another, PET-MAD, annealed them. VASP, in r²SCAN+rVV10 without spin, then relaxed each glass's atoms and volume at 0 K. The melts were cooled under a load, which was chosen to bring six trial glasses near their measured densities. So fast a quench leaves more disorder than a real glass has, and the composition may really crystallise or unmix.", "cell": "Number 4 of 6. One cell's values scatter about the glass's.", "atoms_in_the_cell": {"Ge": 20, "Se": 48, "Te": 32}, "structure": {"method": "A learned potential's quench, last relaxed in r²SCAN+rVV10 by our DFT code.", "cubic_cell_side_angstrom": 14.933, "positions_angstrom": {"Ge": [[4.24, 3.46, 8.59], [11.97, 11.93, 2.13], [8.46, 6.18, 0.43], [11.8, 13.67, 4.63], [2.07, 9.09, 4.98], [0.15, 6.36, 4.38], [12.54, 3.22, 0.72], [6.85, 0.15, 0.57], [1.12, 2.51, 0.31], [5.08, 2.35, 5.82], [13.08, 5.44, 6.62], [6.82, 12.04, 0.03], [4.16, 0.39, 10.57], [11.99, 10.61, 14.29], [14.01, 3.27, 12.31], [9.58, 2.7, 1.06], [6.33, 8.86, 1.34], [10.13, 8.18, 12.59], [9.97, 6.61, 9.94], [3.54, 10.31, 14.13]], "Se": [[11.3, 1.21, 0.38], [3.24, 14.46, 12.58], [14.19, 6.45, 8.48], [2.42, 8.34, 13.41], [3.5, 2.7, 10.69], [14.51, 3.17, 1.99], [14.66, 4.2, 5.28], [5.41, 0.2, 4.84], [10.53, 7.19, 14.69], [3.59, 14.28, 8.54], [8.09, 10.43, 1.23], [6.52, 7.22, 14.52], [5.54, 13.37, 1.56], [0.05, 1.42, 13.42], [13.59, 12.28, 3.87], [2.89, 2.85, 6.68], [0.31, 6.92, 2.1], [10.98, 4.17, 2.32], [12.25, 1.05, 4.42], [0.66, 4.96, 11.67], [12.47, 12.85, 14.92], [8.34, 13.75, 14.23], [6.51, 14.89, 10.89], [2.19, 6.8, 5.5], [11.57, 13.33, 6.98], [10.11, 7.14, 7.59], [11.86, 7.36, 11.15], [7.98, 1.46, 2.29], [2.47, 0.83, 1.33], [11.76, 3.47, 6.87], [10.06, 12.89, 3.24], [3.62, 10.89, 9.26], [2.44, 4.4, 14.64], [5.99, 4.12, 4.56], [12.97, 2.49, 10.33], [8.62, 4.03, 14.26], [8.25, 7.62, 11.26], [12.6, 4.57, 13.71], [0.76, 10.1, 6.69], [1.89, 11.94, 14.47], [4.31, 5.85, 8.56], [11.69, 9.67, 1.52], [13.84, 9.55, 13.28], [4.2, 9.86, 1.44], [4.12, 10.25, 4.83], [10.1, 10.55, 12.83], [9.56, 4.27, 10.07], [6.29, 2.46, 7.9]], "Te": [[10.7, 13.91, 10.58], [5.67, 11.04, 12.84], [7.9, 0.34, 5.37], [11.54, 9.28, 7.65], [0.78, 4.52, 9.2], [5.41, 3.53, 2.15], [3.07, 5.14, 2.06], [7.76, 14.39, 8.0], [6.11, 10.36, 9.24], [0.78, 9.45, 2.7], [13.42, 13.35, 11.5], [6.39, 8.88, 6.94], [5.36, 1.8, 14.13], [1.28, 0.69, 4.73], [6.78, 6.36, 7.91], [12.83, 7.54, 5.1], [0.59, 14.31, 2.35], [9.39, 3.78, 7.59], [8.74, 6.38, 3.02], [7.26, 2.03, 12.17], [3.67, 7.37, 11.43], [1.45, 12.57, 6.18], [13.94, 0.72, 6.33], [9.22, 12.18, 7.0], [13.66, 10.67, 10.98], [9.88, 10.82, 9.33], [1.57, 12.62, 11.86], [2.62, 12.06, 3.64], [6.28, 7.53, 3.55], [1.1, 14.14, 9.19], [2.4, 8.66, 9.35], [10.95, 1.48, 11.6]]}}, "density": {"method": "The volume that VASP's r²SCAN+rVV10 gave after the learned potential's quench.", "known_error": "It was about 4% under the measured density in 32 chalcogenide glasses and films.", "g_per_cm3": 4.65}, "thermal_conductivity": {"method": "Calculated by the harmonic theory of Allen and Feldman, in r²SCAN+rVV10 without spin, by our plane-wave PAW DFT code. That relaxed the cell's atoms again at its volume, to 0.003 eV/Å, and found its force constants by perturbation theory, at 300 eV and Γ. They were interpolated to 4×4×4 wavevectors, with the long-ranged forces of the Born charges. A mode's diffusivity sums its couplings to the others by the heat flux, and we gave that sum's delta function a Gaussian's standard deviation of 0.33 meV, which is four spacings of the lower half of the modes. The modes have Bose–Einstein statistics, and the structure is frozen at every temperature. Anharmonicity, the long free paths of sound waves, any electrons' heat and a film's interfaces are left out.", "known_error": "It usually reads low, and it failed its check on changes. For about 35 chalcogenide glasses and films at room temperature, it gave a median of about 0.75 of the measured value, and 0.6 to 1.15 for eight in ten. Most bulk selenides read about 0.7, as did Ge₂Sb₂Te₅, the best-measured film, while one laboratory's films and two Te-rich glasses mostly read high. It followed the changes among bulk Ge–Ga–Se glasses, but among like tellurides it did worse than assuming none. Other temperatures are unchecked, and many such glasses soften or crystallise below 600 K.", "at_300_k_w_per_m_k": 0.126, "along_x_y_and_z_at_300_k_w_per_m_k": [0.113, 0.137, 0.127], "by_temperature_w_per_m_k": {"100 K": 0.117, "150 K": 0.122, "200 K": 0.124, "250 K": 0.125, "300 K": 0.126, "400 K": 0.126, "500 K": 0.127, "600 K": 0.127}}, "dielectric_response": {"method": "Perturbation theory in r²SCAN+rVV10 by our DFT code, on one shifted k-point, with the ions' part from the harmonic modes at Γ. One soft mode can dominate that part in a cell.", "known_error": "These weren't checked against measurements, and defect levels in a quenched cell's gap can inflate them. In 99 chalcogenide cells the electronic constant was a median 6% above that of a method in VASP, and the static one 9%. In this cell, the program warned that the k-points may be too few for this response.", "electronic_dielectric_constant": 8.74, "static_dielectric_constant": 14.6, "mean_born_charges_e": {"Ge": 2.41, "Se": -1.2, "Te": 0.29}}, "run_times": ["r²SCAN+rVV10 relaxation, perturbation theory with a field and Allen–Feldman sums in our DFT code (100 atoms): 2,509 s on 16 vCPUs (AMD EPYC)."]}